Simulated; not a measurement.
{"formula": "Mg2CrNb2O8", "space_group": "C2/c", "property": "orbital make-up of the electronic states", "method": {"name": "r²SCAN+U (U = 1 eV on Cr), with Löwdin's projections of the states", "program": "our DFT code", "known_error": "In our tests on eleven compounds of Cr to Ni, VASP's U, which acts on other orbitals than our DFT code's, gave the d states 1 to 9 points more of the valence edge, in one made the lowest empty state another band's, and moved the d states' centre up by up to 0.4 eV and the anion's p down by up to 0.6 in the five where those were compared, while another choice of orbitals often changes a share by 10 to 60% of itself."}, "notes": ["Our DFT code projects the states on free atoms' orbitals, made orthogonal by Löwdin's method, and our own script averages over energy, so counts and shares are approximate.", "A shell's centre is the mean energy of the middle 80% of its filled states, over all its element's atoms, and its marks are the means around their 10% and 90% points. Its count includes its share of the bonds, so a formally empty shell has one too.", "What a shell has below the lowest energy that is counted, as in the 2s bands of N, O and F, is left out, so its count can be short.", "Energies are from the valence-band top, and states are counted down to −12 eV. A shell may have gaps between its marks, so its centre is a mean and needn't be a level. Weight in a distant band can pull a mark far out, and the centre too.", "The U lowers the filled states of the shell that it acts on and raises the empty ones, so these figures depend on its size.", "The shares of the highest filled and the lowest empty state are means over any states that are degenerate with them. Those within 0.3 eV can differ, since a flatter band nearby can outweigh that state.", "The rest of the states lies in shells that aren't named, such as most elements' outer s, or in no orbital, as between the atoms. Most metals' empty p shells aren't projected on, so their neighbours' counts and shares take in part of that weight.", "The remaining notes are on the crystal's structure and ground state.", "In our tests on oxides, the gap in r²SCAN with a U missed measured ones by 0.5 eV on average, and was about as often too wide as too narrow.", "r²SCAN+U can choose the wrong magnetic order, or give one to a crystal that really has none."], "caution": "The crystal's structure or ground state is in some doubt; see the notes after the results.", "values": {"filled_shells": {"Cr 3d": {"electrons_per_atom": 4.3, "centre_eV": -2.39, "lower_mark_eV": -6.4, "upper_mark_eV": -0.3}, "Nb 4d": {"electrons_per_atom": 2.6, "centre_eV": -6.56, "lower_mark_eV": -7.7, "upper_mark_eV": -3.8}, "O 2p": {"electrons_per_atom": 5.0, "centre_eV": -5.28, "lower_mark_eV": -7.3, "upper_mark_eV": -3.7}}, "shares_within_0.3_eV_of_the_valence_band_top_percent": {"Cr 3d": 64, "Nb 4d": 17, "O 2p": 12, "the rest": 7}, "shares_within_0.3_eV_of_the_conduction_band_bottom_percent": {"Nb 4d": 58, "Cr 3d": 24, "O 2p": 12, "the rest": 7}, "shares_of_the_highest_filled_state_percent": {"Cr 3d": 67, "O 2p": 14, "Nb 4d": 12, "the rest": 7}, "shares_of_the_lowest_empty_state_percent": {"Nb 4d": 59, "Cr 3d": 20, "O 2p": 13, "the rest": 7}}, "structure": {"cell": {"a": 19.036, "b": 5.975, "c": 5.13, "beta": 90.6}, "sites": [["Mg", "8f", 0.2291, 0.1407, 0.2468], ["Cr", "4e", 0, 0.1491, 0.25], ["Nb", "8f", 0.1167, 0.3349, 0.7414], ["O", "8f", 0.0583, 0.1323, 0.5774], ["O", "8f", 0.0719, 0.3882, 0.0745], ["O", "8f", 0.1878, 0.3969, 0.4528], ["O", "8f", 0.1909, 0.1451, 0.8816]], "relaxed_in": "r²SCAN+U (U = 1 eV on Cr)", "starting_structure": "a calculated one from the Materials Project"}, "ground_state": {"method": "r²SCAN+U", "program": "our DFT code", "energy_above_hull_meV_per_atom": 61, "magnetic_order": "antiferromagnetic"}, "notes_on_the_results": {"notes": ["The remaining notes are on the crystal's structure and ground state.", "The crystal's relaxation began in space group Cc with 26 atoms in the primitive cell, and ended within 0.03 Å of the higher symmetry of space group C2/c.", "The electrons with a U may settle in several states, and this is the lowest that a search found in this cell."]}, "run_times": {"this_property": ["Our DFT code, r²SCAN+U single point with density of states (26 atoms, 150 k-points, 1,100-point k-mesh for the density of states, spin-polarised): 8.9 min on 16 vCPUs (AMD EPYC)."]}}